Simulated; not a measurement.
{"material": "amorphous Sc₂O₃ on monolayer MoTe₂", "family": "amorphous insulators on monolayer channels", "design": {"channel": "MoTe2", "host": "Sc", "guest": null, "share": 0.3, "nitrogen": 0}, "what": "one periodic stack of amorphous Sc₂O₃ and monolayer MoTe₂, with two interfaces", "formula": "Mo12Sc58H8O91Te24", "method": "A stack is periodic, with one perfect trigonal prismatic sheet of 12 formula units between the two faces of a film of the insulator. The film was melted and quenched alone by the learned potential PET-MAD, with every mass set to 25 u, and four hydrogens on each face, which extra anions balance (two H₂O in an oxide). Restraints kept it within 21 Å, the anions apart, and each hydrogen on an anion near its face. That potential, with D3's dispersion, laid the sheet on the film and set the stack's height. Then r²SCAN+rVV10 relaxed its atoms for up to about eight steps at Γ, and r²SCAN at one other k-point lined up the sheet and the film's middle by the potentials at their atoms. The insulator's edges are medians over 6 cells of the glass alone, which PET-MAD quenched and r²SCAN relaxed. They are from PBE0 with 1/ε∞ of exact exchange, in one snapshot of PET-MAD's zero-point and 300 K vibrations. The sheet is cut from the 2H crystal, as r²SCAN+rVV10 relaxes that. Its edges are the free sheet's in HSE06, each moved as spin–orbit coupling moves r²SCAN's. The code is our DFT code, but for the crystal, the spin–orbit shifts and the glass's ε∞, which are VASP's.", "check_against_measurements": {"summary": "This method failed its check, against 20 barriers for holes by photoemission on MoS₂ and WS₂ of one or more layers. A change of insulator was 1.31 eV off (root mean square), where 0.5 was allowed and predicting no change gives 1.28. The values were 1.0 eV off, and the worst, one each of TiO₂ and ZnO, 2.5 eV. Three changes of channel on silica were 0.95 eV off, against 0.57. Six conduction edges by internal photoemission were from 0.4 eV too low to 1.4 eV too high. These figures are from before hydrogen was tethered to the anions in the melt. The channel's gap, which the barrier for electrons subtracts, is unchecked, as are the density, the permittivity and the bonds.", "properties": {}}, "caveats": ["The barriers rest on the dipoles of the film's faces, which the potential and the assumed amount of hydrogen set, and the standard errors leave that out. The potential feels no long-range field, and nothing keeps a film unpolarised. So a stack's barriers are for the film's middle, between faces whose own can differ by 2 eV. An insulator that is grown on a sheet may meet it quite differently, and its screening of the sheet's gap isn't included.", "A stack has a gap if r²SCAN gives it over 0.3 eV at its one k-point. The others are averaged in, and the mean is unsound if they are the majority.", "By our own rule, a cell is partly crystallised if its cations' strongest Bragg peak is over half a perfect crystal's. Glassy ones have 0.15 to 0.4 of it, and some lie between.", "The hybrid's gaps of these glasses can miss those of real films by about 2 eV either way. Silica's is 9.9 eV against a measured 8.9 (Afanas'ev and Stesmans, 2000).", "The quick quench leaves defects in some films, such as molecules of water, or silicon with under four anions."], "this_stack": {"electron_barrier_ev": 1.889, "hole_barrier_ev": 2.515, "r2scan_gap_at_one_k_point_ev": 1.507}, "mean_of_all_stacks": {"electron_barrier_ev": 2.34, "hole_barrier_ev": 2.064, "percent_with_a_gap": 100.0}, "partly_crystallised": false, "strongest_bragg_peak_of_the_cations": 0.321, "closest_pair_across_without_hydrogen": {"atoms": "Te–O", "angstrom": 3.09}, "hydrogens_on_no_anion": 0, "oxygens_with_two_or_more_hydrogens": 0, "quench_ps": 13.8, "structure_from_learned_potential": {"lattice_angstrom": [[12.271, 0.0, 0.0], [-6.135, 10.627, 0.0], [0.0, 0.0, 24.54]], "sites_fractional": [["Mo", 0.1744, 0.6715, 0.0715], ["Te", 0.8412, 0.3346, 0.9986], ["Te", 0.8425, 0.3361, 0.1444], ["Mo", 0.3395, 0.0011, 0.0723], ["Te", 0.0074, 0.6697, 0.9987], ["Te", 0.0069, 0.6684, 0.1455], ["Mo", 0.1744, 0.1689, 0.0736], ["Te", 0.8404, 0.8361, 0.9999], ["Te", 0.8402, 0.8347, 0.146], ["Mo", 0.3414, 0.503, 0.0731], ["Te", 0.008, 0.1683, 0.9994], ["Te", 0.0084, 0.1712, 0.1454], ["Mo", 0.5074, 0.835, 0.0732], ["Te", 0.1757, 0.5039, 0.9989], ["Te", 0.1741, 0.5062, 0.144], ["Mo", 0.5073, 0.3339, 0.0717], ["Te", 0.1733, 0.0024, 0.9998], ["Te", 0.1737, 0.0015, 0.1464], ["Mo", 0.6731, 0.6689, 0.0723], ["Te", 0.3409, 0.3348, 0.0008], ["Te", 0.3428, 0.3361, 0.146], ["Mo", 0.8408, 0.0027, 0.0734], ["Te", 0.5067, 0.6683, 0.9996], ["Te", 0.5078, 0.6687, 0.147], ["Mo", 0.6746, 0.1682, 0.0723], ["Te", 0.3422, 0.8362, 0.9989], ["Te", 0.3405, 0.8359, 0.1461], ["Mo", 0.8422, 0.5023, 0.0714], ["Te", 0.5073, 0.1671, 0.9989], ["Te", 0.5057, 0.1665, 0.1444], ["Mo", 0.007, 0.8355, 0.0726], ["Te", 0.6741, 0.5023, 0.9989], ["Te", 0.674, 0.5, 0.1432], ["Mo", 0.009, 0.337, 0.0716], ["Te", 0.6743, 0.0009, 0.9999], ["Te", 0.6737, 0.002, 0.1464], ["O", 0.4787, 0.5812, 0.6232], ["O", 0.6244, 0.3611, 0.376], ["O", 0.3213, 0.6357, 0.6789], ["Sc", 0.2529, 0.863, 0.7647], ["Sc", 0.404, 0.7174, 0.7488], ["O", 0.7075, 0.0624, 0.7503], ["O", 0.0495, 0.6864, 0.3903], ["Sc", 0.7802, 0.0055, 0.3135], ["O", 0.3924, 0.2135, 0.6486], ["Sc", 0.8734, 0.4434, 0.6331], ["O", 0.9637, 0.0422, 0.7757], ["O", 0.9908, 0.8084, 0.7195], ["O", 0.0694, 0.117, 0.427], ["O", 0.6063, 0.9277, 0.3536], ["O", 0.3012, 0.3151, 0.3763], ["O", 0.672, 0.3981, 0.6617], ["Sc", 0.5901, 0.4884, 0.6283], ["Sc", 0.891, 0.992, 0.6008], ["Sc", 0.9716, 0.6582, 0.7711], ["Sc", 0.63, 0.6139, 0.7536], ["O", 0.8027, 0.3, 0.698], ["O", 0.1522, 0.3685, 0.4528], ["O", 0.6941, 0.8289, 0.282], ["Sc", 0.9135, 0.689, 0.4318], ["Sc", 0.4556, 0.0846, 0.4797], ["O", 0.5037, 0.9414, 0.4841], ["O", 0.2237, 0.329, 0.6584], ["Sc", 0.2696, 0.1861, 0.4326], ["Sc", 0.4056, 0.9277, 0.6181], ["O", 0.513, 0.8414, 0.612], ["Sc", 0.5773, 0.7036, 0.4518], ["Sc", 0.1802, 0.8831, 0.3959], ["Sc", 0.0477, 0.2644, 0.2732], ["O", 0.9571, 0.2209, 0.6767], ["Sc", 0.0916, 0.6879, 0.5486], ["O", 0.3118, 0.8354, 0.3831], ["O", 0.7734, 0.5898, 0.5868], ["O", 0.8582, 0.9287, 0.3632], ["O", 0.9937, 0.7592, 0.5143], ["Sc", 0.6887, 0.4553, 0.3032], ["Sc", 0.6526, 0.0431, 0.4232], ["O", 0.6914, 0.9009, 0.4616], ["O", 0.2581, 0.9623, 0.4692], ["Sc", 0.7523, 0.9289, 0.7514], ["Sc", 0.2452, 0.3871, 0.8084], ["O", 0.5545, 0.2359, 0.7586], ["O", 0.684, 0.207, 0.474], ["O", 0.4663, 0.7171, 0.5147], ["O", 0.2537, 0.2529, 0.7662], ["Sc", 0.062, 0.1925, 0.5039], ["O", 0.9431, 0.965, 0.5207], ["O", 0.2656, 0.7476, 0.5909], ["O", 0.9516, 0.5078, 0.5508], ["O", 0.0475, 0.4688, 0.6574], ["O", 0.5675, 0.3686, 0.5647], ["O", 0.3773, 0.5502, 0.7732], ["O", 0.1116, 0.6118, 0.2826], ["Sc", 0.4518, 0.932, 0.3293], ["Sc", 0.5272, 0.73, 0.3277], ["O", 0.0595, 0.1601, 0.5896], ["Sc", 0.0932, 0.9701, 0.7658], ["O", 0.4825, 0.5081, 0.4495], ["O", 0.1561, 0.183, 0.2818], ["O", 0.1221, 0.0592, 0.6853], ["Sc", 0.0879, 0.3434, 0.6126], ["O", 0.9935, 0.8816, 0.299], ["Sc", 0.2327, 0.1678, 0.6018], ["O", 0.931, 0.8502, 0.6168], ["O", 0.1897, 0.9908, 0.5828], ["O", 0.5798, 0.7701, 0.7291], ["O", 0.9688, 0.1517, 0.3371], ["O", 0.4397, 0.2185, 0.4406], ["O", 0.2482, 0.0645, 0.3645], ["O", 0.7153, 0.8199, 0.5735], ["Sc", 0.3629, 0.6486, 0.5828], ["Sc", 0.8795, 0.9609, 0.4426], ["O", 0.8332, 0.4099, 0.3272], ["O", 0.4849, 0.3362, 0.2942], ["O", 0.7524, 0.5653, 0.7769], ["O", 0.086, 0.3325, 0.7694], ["Sc", 0.555, 0.2257, 0.6135], ["O", 0.217, 0.3675, 0.8845], ["O", 0.7278, 0.6183, 0.2626], ["O", 0.2188, 0.4093, 0.2459], ["O", 0.4254, 0.8874, 0.7744], ["O", 0.6988, 0.6639, 0.6778], ["O", 0.7312, 0.7832, 0.8031], ["Sc", 0.7426, 0.4405, 0.5357], ["O", 0.9027, 0.451, 0.7926], ["Sc", 0.7931, 0.7593, 0.3232], ["O", 0.7742, 0.1855, 0.3706], ["O", 0.3833, 0.5318, 0.3246], ["Sc", 0.806, 0.2045, 0.5286], ["O", 0.2179, 0.1713, 0.5153], ["O", 0.1471, 0.6715, 0.7499], ["Sc", 0.1138, 0.8997, 0.6493], ["Sc", 0.3891, 0.2259, 0.73], ["Sc", 0.3639, 0.488, 0.6882], ["O", 0.9884, 0.3019, 0.5419], ["Sc", 0.096, 0.2013, 0.7147], ["Sc", 0.0869, 0.4659, 0.4974], ["O", 0.0156, 0.8808, 0.4249], ["O", 0.2094, 0.4873, 0.5653], ["O", 0.6855, 0.3374, 0.2427], ["Sc", 0.7598, 0.1231, 0.6662], ["Sc", 0.3321, 0.4777, 0.4077], ["Sc", 0.7642, 0.3368, 0.4114], ["O", 0.7489, 0.6961, 0.4697], ["Sc", 0.6398, 0.5192, 0.4173], ["O", 0.8343, 0.1594, 0.2593], ["O", 0.3952, 0.755, 0.2887], ["O", 0.7471, 0.2953, 0.5834], ["O", 0.2661, 0.8729, 0.6793], ["O", 0.9553, 0.4108, 0.4274], ["O", 0.4192, 0.6807, 0.4082], ["O", 0.5605, 0.0761, 0.6666], ["Sc", 0.8308, 0.7564, 0.5434], ["O", 0.0929, 0.829, 0.8093], ["Sc", 0.87, 0.6878, 0.6606], ["Sc", 0.2531, 0.5622, 0.2866], ["O", 0.0925, 0.4133, 0.3352], ["O", 0.8966, 0.552, 0.701], ["O", 0.0429, 0.7083, 0.6268], ["Sc", 0.6222, 0.7719, 0.6456], ["O", 0.2838, 0.0406, 0.7601], ["Sc", 0.9889, 0.2671, 0.3987], ["O", 0.5063, 0.0671, 0.3976], ["Sc", 0.9763, 0.3797, 0.7295], ["O", 0.1871, 0.6535, 0.4866], ["Sc", 0.3556, 0.7728, 0.453], ["Sc", 0.0095, 0.5248, 0.3528], ["Sc", 0.1093, 0.9563, 0.5067], ["Sc", 0.4651, 0.1936, 0.356], ["O", 0.7721, 0.4881, 0.459], ["O", 0.7609, 0.064, 0.5807], ["O", 0.6309, 0.6769, 0.3743], ["O", 0.7957, 0.6113, 0.3639], ["Sc", 0.0682, 0.054, 0.3427], ["Sc", 0.7226, 0.4004, 0.739], ["Sc", 0.6087, 0.8951, 0.5372], ["Sc", 0.3283, 0.3467, 0.295], ["Sc", 0.7314, 0.2253, 0.2918], ["O", 0.4967, 0.4456, 0.7131], ["Sc", 0.1687, 0.6688, 0.667], ["O", 0.4616, 0.0715, 0.566], ["O", 0.8815, 0.1377, 0.4629], ["O", 0.5361, 0.1097, 0.2964], ["O", 0.781, 0.9537, 0.6723], ["Sc", 0.5484, 0.0691, 0.7472], ["H", 0.1383, 0.6984, 0.2756], ["H", 0.6812, 0.6299, 0.234], ["H", 0.5956, 0.2879, 0.2366], ["H", 0.028, 0.8756, 0.2648], ["H", 0.972, 0.0938, 0.8069], ["H", 0.2482, 0.3486, 0.9169], ["H", 0.7907, 0.7817, 0.828], ["H", 0.8999, 0.4237, 0.8296]]}, "structure_after_r2scan": {"lattice_angstrom": [[12.271, 0.0, 0.0], [-6.135, 10.627, 0.0], [0.0, 0.0, 24.54]], "sites_fractional": [["Mo", 0.1842, 0.6858, 0.0646], ["Te", 0.8521, 0.3492, 0.9925], ["Te", 0.8534, 0.351, 0.1391], ["Mo", 0.3496, 0.0152, 0.0648], ["Te", 0.0169, 0.6842, 0.9915], ["Te", 0.0177, 0.6838, 0.1389], ["Mo", 0.1852, 0.183, 0.067], ["Te", 0.8496, 0.8505, 0.9929], ["Te", 0.8502, 0.848, 0.1402], ["Mo", 0.3511, 0.5168, 0.066], ["Te", 0.016, 0.181, 0.9946], ["Te", 0.0185, 0.1846, 0.1397], ["Mo", 0.5169, 0.8492, 0.066], ["Te", 0.1854, 0.5182, 0.9921], ["Te", 0.1858, 0.5219, 0.1381], ["Mo", 0.5184, 0.3482, 0.0655], ["Te", 0.183, 0.0171, 0.9924], ["Te", 0.1841, 0.015, 0.1394], ["Mo", 0.6837, 0.683, 0.0658], ["Te", 0.3526, 0.3495, 0.9939], ["Te", 0.3534, 0.3506, 0.1397], ["Mo", 0.8491, 0.015, 0.0676], ["Te", 0.517, 0.6827, 0.9925], ["Te", 0.5171, 0.6825, 0.1399], ["Mo", 0.6854, 0.1825, 0.0663], ["Te", 0.352, 0.8503, 0.9915], ["Te", 0.3498, 0.8501, 0.139], ["Mo", 0.8524, 0.5166, 0.0652], ["Te", 0.519, 0.1821, 0.9922], ["Te", 0.5152, 0.1796, 0.138], ["Mo", 0.0165, 0.8499, 0.0656], ["Te", 0.6847, 0.5164, 0.9923], ["Te", 0.6845, 0.5146, 0.1375], ["Mo", 0.0196, 0.3518, 0.0658], ["Te", 0.6847, 0.0156, 0.9934], ["Te", 0.6817, 0.0147, 0.1407], ["O", 0.4759, 0.5787, 0.6259], ["O", 0.6228, 0.3585, 0.3769], ["O", 0.3194, 0.633, 0.6824], ["Sc", 0.2481, 0.8592, 0.7673], ["Sc", 0.4051, 0.7153, 0.7517], ["O", 0.7055, 0.0599, 0.7515], ["O", 0.0489, 0.6828, 0.3931], ["Sc", 0.7796, 0.0044, 0.3149], ["O", 0.3893, 0.2088, 0.6501], ["Sc", 0.87, 0.4419, 0.6347], ["O", 0.9618, 0.0417, 0.7778], ["O", 0.9902, 0.805, 0.7216], ["O", 0.0686, 0.1126, 0.4289], ["O", 0.6046, 0.9241, 0.3555], ["O", 0.2965, 0.312, 0.3767], ["O", 0.6679, 0.393, 0.664], ["Sc", 0.5883, 0.485, 0.6303], ["Sc", 0.89, 0.9892, 0.6026], ["Sc", 0.9669, 0.6541, 0.7739], ["Sc", 0.6255, 0.61, 0.756], ["O", 0.7997, 0.2971, 0.6991], ["O", 0.149, 0.3651, 0.4542], ["O", 0.6945, 0.8283, 0.2838], ["Sc", 0.912, 0.6848, 0.4337], ["Sc", 0.4544, 0.0814, 0.4807], ["O", 0.5039, 0.9389, 0.4852], ["O", 0.2217, 0.3254, 0.659], ["Sc", 0.2691, 0.1864, 0.4341], ["Sc", 0.4037, 0.9248, 0.6203], ["O", 0.5113, 0.8378, 0.614], ["Sc", 0.5753, 0.6999, 0.4532], ["Sc", 0.1784, 0.8802, 0.3972], ["Sc", 0.0467, 0.2615, 0.2729], ["O", 0.9556, 0.2196, 0.679], ["Sc", 0.0901, 0.6854, 0.5508], ["O", 0.3123, 0.8354, 0.3854], ["O", 0.7732, 0.5856, 0.5895], ["O", 0.8578, 0.928, 0.3647], ["O", 0.992, 0.7565, 0.5165], ["Sc", 0.6859, 0.4511, 0.3032], ["Sc", 0.6515, 0.0391, 0.4245], ["O", 0.6906, 0.8977, 0.4636], ["O", 0.2567, 0.9588, 0.4708], ["Sc", 0.752, 0.9276, 0.7535], ["Sc", 0.2455, 0.3862, 0.8106], ["O", 0.5505, 0.2307, 0.7599], ["O", 0.6826, 0.2048, 0.4753], ["O", 0.4651, 0.7146, 0.5166], ["O", 0.2558, 0.2567, 0.767], ["Sc", 0.0596, 0.1907, 0.5049], ["O", 0.9409, 0.9608, 0.5227], ["O", 0.2643, 0.7446, 0.5935], ["O", 0.9492, 0.5052, 0.5522], ["O", 0.0445, 0.467, 0.6589], ["O", 0.5663, 0.3658, 0.5667], ["O", 0.3827, 0.549, 0.7759], ["O", 0.1081, 0.6081, 0.283], ["Sc", 0.4515, 0.93, 0.3306], ["Sc", 0.526, 0.7274, 0.3285], ["O", 0.0567, 0.1579, 0.591], ["Sc", 0.0865, 0.9637, 0.7685], ["O", 0.4794, 0.5044, 0.4495], ["O", 0.1557, 0.181, 0.2823], ["O", 0.118, 0.0559, 0.6876], ["Sc", 0.0852, 0.3412, 0.6142], ["O", 0.9961, 0.8777, 0.3028], ["Sc", 0.2303, 0.1658, 0.6027], ["O", 0.9291, 0.8474, 0.6191], ["O", 0.1863, 0.9883, 0.5846], ["O", 0.5797, 0.7688, 0.7309], ["O", 0.9701, 0.1508, 0.338], ["O", 0.438, 0.2154, 0.4418], ["O", 0.2472, 0.0626, 0.3665], ["O", 0.7141, 0.817, 0.5756], ["Sc", 0.3617, 0.6457, 0.5846], ["Sc", 0.8785, 0.9568, 0.4441], ["O", 0.831, 0.407, 0.3287], ["O", 0.4831, 0.3333, 0.2955], ["O", 0.748, 0.5608, 0.7784], ["O", 0.0919, 0.338, 0.7687], ["Sc", 0.5528, 0.2222, 0.6154], ["O", 0.2074, 0.352, 0.8867], ["O", 0.7245, 0.6154, 0.2648], ["O", 0.2147, 0.4078, 0.2456], ["O", 0.4214, 0.8838, 0.7758], ["O", 0.6959, 0.66, 0.6799], ["O", 0.7323, 0.7807, 0.8038], ["Sc", 0.7419, 0.4376, 0.5368], ["O", 0.8981, 0.4458, 0.7941], ["Sc", 0.7927, 0.7576, 0.3246], ["O", 0.7743, 0.1822, 0.3714], ["O", 0.3808, 0.5293, 0.3251], ["Sc", 0.8037, 0.2013, 0.5302], ["O", 0.2158, 0.1694, 0.5169], ["O", 0.1413, 0.6686, 0.7518], ["Sc", 0.1119, 0.8976, 0.6515], ["Sc", 0.3862, 0.2217, 0.7315], ["Sc", 0.3611, 0.4834, 0.6907], ["O", 0.9859, 0.2998, 0.5434], ["Sc", 0.0952, 0.2, 0.7166], ["Sc", 0.0833, 0.4634, 0.4984], ["O", 0.0133, 0.8771, 0.4272], ["O", 0.2064, 0.4853, 0.5674], ["O", 0.6861, 0.3358, 0.2423], ["Sc", 0.7574, 0.1202, 0.6679], ["Sc", 0.3283, 0.4756, 0.4078], ["Sc", 0.7613, 0.3334, 0.4122], ["O", 0.746, 0.6915, 0.4719], ["Sc", 0.6383, 0.517, 0.4177], ["O", 0.8357, 0.1591, 0.2603], ["O", 0.3937, 0.7533, 0.2908], ["O", 0.7451, 0.2925, 0.5852], ["O", 0.2636, 0.8703, 0.6818], ["O", 0.9529, 0.4084, 0.4287], ["O", 0.4179, 0.678, 0.4096], ["O", 0.5579, 0.0721, 0.6683], ["Sc", 0.8294, 0.7532, 0.5454], ["O", 0.0864, 0.8239, 0.8124], ["Sc", 0.8677, 0.6857, 0.663], ["Sc", 0.2506, 0.5605, 0.2868], ["O", 0.0934, 0.4136, 0.3372], ["O", 0.8925, 0.5485, 0.7029], ["O", 0.0412, 0.7055, 0.629], ["Sc", 0.6211, 0.7691, 0.6478], ["O", 0.276, 0.0357, 0.7623], ["Sc", 0.9859, 0.2648, 0.399], ["O", 0.5071, 0.0665, 0.399], ["Sc", 0.9735, 0.377, 0.7308], ["O", 0.1859, 0.6512, 0.4889], ["Sc", 0.3543, 0.7703, 0.4544], ["Sc", 0.0079, 0.5228, 0.3536], ["Sc", 0.1078, 0.9538, 0.5078], ["Sc", 0.4631, 0.1905, 0.3569], ["O", 0.7706, 0.4849, 0.46], ["O", 0.7595, 0.0612, 0.5826], ["O", 0.6305, 0.6759, 0.376], ["O", 0.7951, 0.6095, 0.3658], ["Sc", 0.0693, 0.0534, 0.3438], ["Sc", 0.7187, 0.3962, 0.7412], ["Sc", 0.6075, 0.892, 0.539], ["Sc", 0.3267, 0.3455, 0.2952], ["Sc", 0.7315, 0.2244, 0.2922], ["O", 0.4949, 0.4418, 0.7138], ["Sc", 0.1672, 0.6668, 0.6693], ["O", 0.4603, 0.0678, 0.5675], ["O", 0.8802, 0.135, 0.4641], ["O", 0.538, 0.1086, 0.2981], ["O", 0.7803, 0.9512, 0.6745], ["Sc", 0.5457, 0.0648, 0.7492], ["H", 0.1283, 0.6914, 0.2723], ["H", 0.683, 0.6272, 0.234], ["H", 0.5965, 0.2853, 0.2351], ["H", 0.0301, 0.8718, 0.2683], ["H", 0.9678, 0.087, 0.811], ["H", 0.1697, 0.2756, 0.9075], ["H", 0.7891, 0.7791, 0.8304], ["H", 0.893, 0.4185, 0.8313]]}, "definitions": "The barrier for holes is the channel's valence edge less the insulator's, and that for electrons is the insulator's conduction edge less the channel's. By our own rule, the glass's valence edge passes over one filled level for every 20 anions, which in oxides usually puts it 0.2 to 0.7 eV under the highest, and with nitrogen can put it further. Its conduction edge passes over up to as many empty levels that are spread over fewer than ten atoms.", "run_times": ["r²SCAN and HSE06 on the channel in our DFT code, 2 runs (3 to 12 atoms): 17 to 235 s each on 16 vCPUs (AMD EPYC, Intel Xeon).", "melt, quench and vibrations of the glass with PET-MAD, 6 runs (105 atoms): 959 to 2,937 s each on 4 vCPUs (AMD EPYC, Intel Xeon).", "r²SCAN relaxation of the glass in our DFT code, 6 runs (105 atoms): 75 to 466 s each on 16 vCPUs (AMD EPYC, Intel Xeon).", "levels of the glass in our DFT code, once with HSE06 and twice with dielectric-dependent PBE0, 6 runs (105 atoms): 253 to 497 s each on 16 vCPUs (AMD EPYC).", "melt and quench of the film with PET-MAD, 16 runs (157 atoms): 1,163 to 3,237 s each on 4 vCPUs (AMD EPYC, Intel Xeon).", "relaxation of the sheet on the film with PET-MAD and D3, 16 runs (193 atoms): 324 to 1,124 s each on 4 vCPUs (AMD EPYC, Intel Xeon).", "r²SCAN+rVV10 relaxation of the stack in our DFT code, 16 runs (193 atoms): 97 to 194 s each on 16 vCPUs (AMD EPYC)."]}